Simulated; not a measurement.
{"formula": "Sr3Bi2O", "space_group": "Cmcm", "property": "relaxed structure and formation energy", "method": {"name": "r²SCAN+rVV10", "program": "dft", "known_error": "On compounds with a large volume per atom in our tests, it missed measured formation enthalpies by 0.06 eV per atom and volumes by 1.7% on average. Its competing phases and elements may have used one too. Put on one zero, their energies agreed within 0.13 meV per atom in nine of ten, but about one magnetic run in fifty ended in another state."}, "notes": ["A learned potential took the relaxation's first steps, and DFT finished it. No distortion of lower symmetry was looked for, except any that an order of spins or orbitals brings, so the crystal may be unstable against one.", "The values with spin–orbit coupling rest on a further run, with no atom moved. All the others leave it out.", "The hull is built from a list of measured and predicted phases of these elements, in the same method. Most of those were relaxed by a learned potential and then loosely by DFT, which in a few left the potential's cell as it was.", "Without spin–orbit coupling, which lowers free atoms of Tl, Pb, Bi and Po, the cohesive energy is too high.", "The states at the Fermi level are averaged over about 0.1 eV.", "A label such as Sr1 counts that element's sites, in the structure's order.", "The formation energy is relative to fcc Sr (ferromagnetic in r²SCAN+rVV10, unlike the real metal; the moments lower it by about 8 meV per atom), rhombohedral Bi and O₂ molecules.", "Our list of phases has no other structure of this formula, so none was compared."], "structure": {"cell": {"a": 3.886, "b": 25.667, "c": 7.347}, "sites": [["Sr", "4c", 0, 0.2049, 0.25], ["Sr", "8f", 0, 0.4056, 0.5003], ["Bi", "4c", 0, 0.002, 0.25], ["Bi", "4c", 0, 0.8188, 0.25], ["O", "4c", 0, 0.649, 0.25]], "relaxed_in": "r²SCAN+rVV10", "before_relaxation": {"source": "a calculated one from the Alexandria database", "space_group": "Cmcm", "cell": {"a": 3.945, "b": 25.984, "c": 7.435}, "sites": [["Sr", "4c", 0, 0.2031, 0.25], ["Sr", "8f", 0, 0.4069, 0.502], ["Bi", "4c", 0, 0.0014, 0.25], ["Bi", "4c", 0, 0.8188, 0.25], ["O", "4c", 0, 0.6484, 0.25]]}}, "values": {"formation_energy_eV_per_atom": -1.664, "energy_above_hull_meV_per_atom": 42, "cohesive_energy_eV_per_atom": 3.96, "band_gap_eV": 0.0, "states_at_fermi_level_per_eV_per_atom": 0.15, "unenhanced_sommerfeld_coefficient_mJ_per_K2_per_mol_of_atoms": 0.34, "density_g_per_cm3": 6.32, "volume_Å3_per_atom": 30.53, "magnetic_order": "none", "formation_energy_with_spin_orbit_eV_per_atom": -1.659, "band_gap_with_spin_orbit_eV": 0.0, "states_at_fermi_level_with_spin_orbit_per_eV_per_atom": 0.18, "dimensions_of_bonding": 3, "is_polar": false, "nearest_neighbours_Å": {"Sr–O": 2.31, "Sr–Bi": 3.48}, "neighbours": {"Sr1": "2 O at 2.42 Å (107° apart) and 4 Bi (2 at 3.51 and 2 at 3.72 Å)", "Sr2": "1 O at 2.31 Å and 6 Bi (2 at 3.48, 2 at 3.57 and 2 at 3.64 Å)", "Bi1": "8 Sr (4 at 3.57 and 4 at 3.64 Å) and 2 Bi at 3.67 Å", "Bi2": "8 Sr (4 at 3.48, 2 at 3.51 and 2 at 3.72 Å)", "O": "4 Sr (2 at 2.31 and 2 at 2.42 Å) [OSr₄ tetrahedron]"}, "shortest_distances_of_other_pairs_Å": {"Sr–Sr": 3.67}, "lowest_mixture_of_other_formulas": [{"formula": "Sr4Bi2O", "space_group": "I4mm", "share_of_atoms": 0.467, "formation_energy_eV_per_atom": -1.739, "structure_is_from": "the Materials Project"}, {"formula": "Sr2Bi3", "space_group": "Pnna", "share_of_atoms": 0.333, "formation_energy_eV_per_atom": -0.855, "structure_is_from": "the Materials Project"}, {"formula": "SrO", "space_group": "Fm-3m", "share_of_atoms": 0.2, "formation_energy_eV_per_atom": -3.043, "structure_is_from": "the Materials Project"}], "energy_above_that_mixture_meV_per_atom": 42}, "notes_on_the_results": {"notes": ["The relaxed crystal is itself among the listed phases, one from Alexandria.", "No moments survive from a start with parallel spins. The first, coarse run had moments, which died in the relaxation."]}, "run_times": {"relaxation_and_ground_state": ["The learned potential PET-MAD, first guess at the structure, which DFT may not use (12 atoms): 11 s on 4 vCPUs (AMD EPYC).", "r²SCAN+rVV10 single point, 2 runs (12 atoms): 12 s (36 k-points, spin-polarised) and 15 s (135 k-points, light settings) on 4 vCPUs (AMD EPYC).", "r²SCAN+rVV10 single point, 2 runs (12 atoms): 10 s (135 k-points, spin-polarised, light settings) and 14 s (315 k-points) on 16 vCPUs (AMD EPYC).", "r²SCAN+rVV10 relaxation, 3 runs (12 atoms): from 16 s (120 k-points, spin-polarised, 6 steps) to 23 s (315 k-points, 5 steps) on 16 vCPUs (AMD EPYC), summing to 56 s.", "r²SCAN+rVV10 single point with band energies (12 atoms, 120 k-points, bands at 123 k-points): 17 s on 16 vCPUs (AMD EPYC).", "r²SCAN+rVV10 single point with density of states (12 atoms, 80 k-points, 640-point k-mesh for the density of states): 16 s on 16 vCPUs (AMD EPYC).", "r²SCAN+rVV10+SOC single point with density of states (12 atoms, 80 k-points, 640-point k-mesh for the density of states): 50 s on 16 vCPUs (AMD EPYC).", "Together these used 46 vCPU-minutes."]}}